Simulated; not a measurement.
{"formula": "NbFeSb", "space_group": "F-43m", "property": "the elastic constants, and the bulk, shear and Young's moduli", "method": {"name": "small strains, starting from the crystal as relaxed in BEEF-vdW", "program": "VASP 6.6.1", "run_in": "BEEF-vdW", "as_run": ["VASP strained the relaxed crystal, in BEEF-vdW."], "in_general": "The cell is strained slightly along each independent direction, its atoms are relaxed, and the elastic constants are read from the stresses, in the ground state's own method and magnetic order. The moduli are Hill's means for a dense polycrystal at 0 K. They say how a perfect crystal gives at first, and nothing of when it yields or breaks. Our DFT code, VASP or ABINIT gives the forces and stresses, and our own scripts fit the constants to them. Outside our DFT code they also relax the atoms, and they correct VASP's stress for its cutoff."}, "notes": ["VASP strained the relaxed crystal, in BEEF-vdW."], "structure": {"cell": {"a": 5.975}, "sites": [["Nb", "4a", 0, 0, 0], ["Fe", "4c", 0.25, 0.25, 0.25], ["Sb", "4b", 0.5, 0.5, 0.5]], "relaxed_in": "BEEF-vdW", "starting_structure": "a calculated one from the Materials Project"}, "values": {"bulk_modulus_in_GPa": 161, "shear_modulus_in_GPa": 79, "Young's_modulus_in_GPa": 204}, "notes_on_the_results": {"notes": ["Elastic constants in GPa (atoms relaxed under strains of about 1%): C₁₁ = 303, C₁₂ = 89.6, C₄₄ = 64.6.", "A polycrystal, by Hill's mean: bulk modulus 161 GPa, shear modulus 79.0 GPa, Young's modulus 204 GPa, Poisson's ratio 0.29."]}, "run_times": {"this_calculation": ["The learned potential PET-OMat, finite-difference Hessian to precondition DFT's relaxation, 2 runs (3 atoms): 11 s each on 4 vCPUs (AMD EPYC).", "VASP, BEEF-vdW relaxation in a fixed cell for the elastic constants, 2 runs (3 atoms, 1,024 k-points): 2.5 min (3 steps) and 2.5 min (2 steps) on 16 vCPUs.", "Together these used 81 vCPU-minutes."]}}